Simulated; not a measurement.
{"formula": "Mg(ClO4)2", "space_group": "P2_1/c", "property": "orbital make-up of the electronic states", "method": {"name": "r²SCAN, with Löwdin's projections of the states", "program": "our DFT code", "known_error": "In our tests on 61 crystals, our DFT code and VASP agreed within 0.05 eV on a centre and 1 point on a share nine times in ten, but another choice of orbitals often changes a share by 10 to 60% of itself, and typically moves a centre by 0.1 eV, or by 0.3 for an early metal's d and 0.7 for a metal's p."}, "notes": ["Our DFT code projects the states on free atoms' orbitals, made orthogonal by Löwdin's method, and our own script averages over energy, so counts and shares are approximate.", "A shell's centre is the mean energy of the middle 80% of its filled states, over all its element's atoms, and its marks are the means around their 10% and 90% points. Its count includes its share of the bonds, so a formally empty shell has one too.", "What a shell has below the lowest energy that is counted, as in the 2s bands of N, O and F, is left out, so its count can be short.", "Energies are from the valence-band top, and states are counted down to −12 eV. A shell may have gaps between its marks, so its centre is a mean and needn't be a level. Weight in a distant band can pull a mark far out, and the centre too.", "The shares of the highest filled and the lowest empty state are means over any states that are degenerate with them. Those within 0.3 eV can differ, since a flatter band nearby can outweigh that state.", "The remaining notes are on the crystal's structure and ground state.", "The gap in r²SCAN is typically 20 to 30% too narrow, by our tests."], "caution": "Some of these results are doubtful; see the notes after them.", "values": {"filled_shells": {"Cl 3p": {"electrons_per_atom": 1.4, "centre_eV": -7.44, "lower_mark_eV": -8.1, "upper_mark_eV": -4.9}, "O 2p": {"electrons_per_atom": 4.7, "centre_eV": -2.85, "lower_mark_eV": -7.7, "upper_mark_eV": -0.3}}, "shares_within_0.3_eV_of_the_valence_band_top_percent": {"O 2p": 99, "the rest": 1}, "shares_within_0.3_eV_of_the_conduction_band_bottom_percent": {"O 2p": 23, "Cl 3p": 2, "the rest": 74}, "shares_of_the_highest_filled_state_percent": {"O 2p": 99, "the rest": 1}, "shares_of_the_lowest_empty_state_percent": {"O 2p": 21, "Cl 3p": 2, "the rest": 78}}, "structure": {"cell": {"a": 4.874, "b": 8.482, "c": 7.865, "beta": 119.54}, "sites": [["Mg", "2a", 0, 0, 0], ["Cl", "4e", 0.308, 0.1705, 0.7491], ["O", "4e", 0.0621, 0.1199, 0.7906], ["O", "4e", 0.2765, 0.1606, 0.2158], ["O", "4e", 0.2882, 0.09, 0.5865], ["O", "4e", 0.388, 0.6441, 0.5749]], "relaxed_in": "r²SCAN", "starting_structure": "a measured one from the Crystallography Open Database"}, "ground_state": {"method": "r²SCAN", "program": "our DFT code", "energy_above_hull_meV_per_atom": 83, "magnetic_order": "none"}, "notes_on_the_results": {"notes": ["The rest of the states lies in shells that aren't named, such as most elements' outer s, or in no orbital, as between the atoms. At the conduction-band bottom it is so large that the named shells are a poor description. Most metals' empty p shells aren't projected on, so their neighbours' counts and shares take in part of that weight."]}, "run_times": {"this_property": ["Our DFT code, r²SCAN single point with density of states (22 atoms, 60 k-points, 672-point k-mesh for the density of states): 34 s on 16 vCPUs (AMD EPYC)."]}}